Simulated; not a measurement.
{"formula": "KNa3In9", "space_group": "Cmce", "property": "relaxed structure and formation energy", "method": {"name": "r²SCAN", "program": "dft", "known_error": "On alloys and other crystals with few anions or none in our tests, it missed measured formation enthalpies by 0.05 eV per atom and volumes by 1.5% on average. Its competing phases and elements may have used any of our builds. Put on one zero, their energies agreed within 0.13 meV per atom in nine of ten, but about one magnetic run in fifty ended in another state."}, "notes": ["A learned potential took the relaxation's first steps, and DFT finished it. No distortion of lower symmetry was looked for, except any that an order of spins or orbitals brings, so the crystal may be unstable against one.", "The hull is built from a list of measured and predicted phases of these elements, in the same method. Most of those were relaxed by a learned potential and then loosely by DFT, which in a few left the potential's cell as it was.", "A label such as Na1 counts that element's sites, in the structure's order.", "The formation energy is relative to bcc K, bcc Na and tetragonal In.", "Our list of phases has no other structure of this formula, so none was compared."], "caution": "Some of these results are doubtful; see the notes after them.", "values": {"formation_energy_eV_per_atom": -0.274, "energy_above_hull_meV_per_atom": 0, "cohesive_energy_eV_per_atom": 2.25, "band_gap_eV": 0.22, "gap_is_direct": false, "least_direct_gap_eV": 0.29, "density_g_per_cm3": 5.21, "volume_Å3_per_atom": 28.0, "magnetic_order": "none", "dimensions_of_bonding": 3, "is_polar": false, "nearest_neighbours_Å": {"In–In": 2.91, "Na–In": 3.1, "K–In": 3.55}, "neighbours": {"K": "13 In at 3.55 to 4.33 Å and 4 Na (2 at 3.87 and 2 at 4.04 Å)", "Na1": "11 In (4 at 3.18 to 3.23 and 7 at 3.63 to 3.92 Å), 2 Na at 3.80 Å and 2 K at 3.87 Å", "Na2": "10 In at 3.10 to 3.76 Å, 3 Na (1 at 3.39, 1 at 3.80 and 1 at 3.86 Å) and 1 K at 4.04 Å", "In1": "4 In (2 at 2.91 and 2 at 2.96 Å), 3 Na (2 at 3.10 and 1 at 3.63 Å) and 2 K at 3.64 Å", "In2": "6 In at 3.00 to 3.16 Å, 4 Na (2 at 3.18 and 2 at 3.46 Å) and 1 K at 4.16 Å", "In3": "6 In at 2.93 to 3.10 Å and 4 Na (2 at 3.25 and 2 at 3.48 Å)", "In4": "4 In (1 at 2.93, 2 at 2.98 and 1 at 3.03 Å), 6 Na (2 at 3.44, 2 at 3.76 and 2 at 3.92 Å) and 1 K at 3.69 Å", "In5": "4 In (2 at 2.96, 1 at 3.03 and 1 at 3.06 Å), 4 Na (2 at 3.23 and 2 at 3.49 Å) and 1 K at 4.07 Å", "In6": "6 In at 2.91 to 3.16 Å, 2 Na at 3.36 and 3.73 Å and 2 K at 3.55 and 3.97 Å", "In7": "6 In at 2.98 to 3.16 Å, 3 Na (1 at 3.29, 1 at 3.39 and 1 at 3.78 Å) and 2 K at 3.77 and 4.33 Å"}, "lowest_mixture_of_other_formulas": [{"formula": "K3Na26In48", "space_group": "Pm-3n", "share_of_atoms": 0.37, "formation_energy_eV_per_atom": -0.268, "structure_is_from": "the Materials Project"}, {"formula": "NaIn2", "space_group": "Imma", "share_of_atoms": 0.317, "formation_energy_eV_per_atom": -0.238, "structure_is_from": "Alexandria"}, {"formula": "KIn4", "space_group": "I4/mmm", "share_of_atoms": 0.312, "formation_energy_eV_per_atom": -0.25, "structure_is_from": "the Materials Project"}], "energy_above_that_mixture_meV_per_atom": -21}, "structure": {"cell": {"a": 9.986, "b": 16.602, "c": 17.562}, "sites": [["K", "8f", 0, 0.033, 0.1622], ["Na", "8e", 0.25, 0.3815, 0.25], ["Na", "16g", 0.1932, 0.2322, 0.0894], ["In", "8e", 0.25, 0.163, 0.25], ["In", "8f", 0, 0.1029, 0.6387], ["In", "8f", 0, 0.163, 0.4779], ["In", "8f", 0, 0.1741, 0.9137], ["In", "8f", 0, 0.2418, 0.7534], ["In", "16g", 0.1515, 0.0576, 0.3698], ["In", "16g", 0.2409, 0.0814, 0.9624]], "relaxed_in": "r²SCAN", "before_relaxation": {"source": "a calculated one from the Materials Project", "space_group": "Cmce", "cell": {"a": 10.242, "b": 16.947, "c": 17.791}, "sites": [["K", "8f", 0, 0.0339, 0.1585], ["Na", "8e", 0.25, 0.3853, 0.25], ["Na", "16g", 0.192, 0.2321, 0.0895], ["In", "8e", 0.25, 0.163, 0.25], ["In", "8f", 0, 0.104, 0.6393], ["In", "8f", 0, 0.1627, 0.4771], ["In", "8f", 0, 0.1736, 0.9136], ["In", "8f", 0, 0.2424, 0.7554], ["In", "16g", 0.1503, 0.057, 0.3698], ["In", "16g", 0.2418, 0.0814, 0.962]]}}, "notes_on_the_results": {"notes": ["With a gap as narrow as this crystal's, r²SCAN can put the wrong valley lowest, as it does in Ge.", "The relaxed crystal is itself among the listed phases, one from the Materials Project, and the Materials Project or the COD lists a sample in its space group.", "No moments survive from a start with parallel spins.", "The band gap is indirect, from Γ to a point near k = (0, 0.39, 0). At their nearest, the two edges' k-points lie 0.15 Å⁻¹ apart. The least direct gap lies at a point near k = (0, 0.37, 0). Here k is in the reciprocal axes of the conventional cell.", "In r²SCAN, a gap as narrow as this crystal's is often half the real one, or less."]}, "run_times": {"relaxation_and_ground_state": ["The learned potential PET-MAD, first guess at the structure, which DFT may not use (52 atoms): 28 s on 4 vCPUs (AMD EPYC).", "r²SCAN single point, 2 runs (52 atoms): 32 s (8 k-points, spin-polarised) and 36 s (32 k-points) on 16 vCPUs (Intel Xeon).", "r²SCAN relaxation (52 atoms, 18 k-points, 7 steps): 63 s on 16 vCPUs (Intel Xeon).", "r²SCAN single point with band energies, 4 runs (52 atoms, 16 k-points): from 37 s (bands at 47 k-points) to 95 s (bands at 34 k-points) on 16 vCPUs, summing to 4.5 min.", "Together these used 1.8 vCPU-hours."]}}